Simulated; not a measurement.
{"formula": "HfMoP", "space_group": "P-62m", "property": "orbital make-up of the electronic states", "method": {"name": "r²SCAN, with Löwdin's projections of the states", "program": "our DFT code", "known_error": "In our tests on 61 crystals, our DFT code and VASP agreed within 0.05 eV on a centre and 1 point on a share nine times in ten, but another choice of orbitals often changes a share by 10 to 60% of itself, and typically moves a centre by 0.1 eV, or by 0.3 for an early metal's d and 0.7 for a metal's p."}, "notes": ["Our DFT code projects the states on free atoms' orbitals, made orthogonal by Löwdin's method, and our own script averages over energy, so counts and shares are approximate.", "A shell's centre is the mean energy of the middle 80% of its filled states, over all its element's atoms, and its marks are the means around their 10% and 90% points. Its count includes its share of the bonds, so a formally empty shell has one too.", "Energies are from the Fermi level, and states are counted down to −17 eV. A shell may have gaps between its marks, so its centre is a mean and needn't be a level. Weight in a distant band can pull a mark far out, and the centre too.", "Densities of states are of both spins, and are converged to about 5%, except beside narrow peaks and in dips. Those at the Fermi level are averaged over about 0.1 eV, so beside a steep edge they take in its tail.", "The rest of the states lies in shells that aren't named, such as most elements' outer s, or in no orbital, as between the atoms. Most metals' empty p shells aren't projected on, so their neighbours' counts and shares take in part of that weight.", "These states are calculated without spin–orbit coupling, which would split Hf 5d."], "values": {"filled_shells": {"Hf 5d": {"electrons_per_atom": 3.1, "centre_eV": -2.87, "lower_mark_eV": -7.9, "upper_mark_eV": -0.7}, "Mo 4d": {"electrons_per_atom": 5.5, "centre_eV": -2.26, "lower_mark_eV": -5.9, "upper_mark_eV": -0.5}, "P 3p": {"electrons_per_atom": 3.5, "centre_eV": -4.76, "lower_mark_eV": -6.5, "upper_mark_eV": -2.1}}, "states_at_the_fermi_level_per_eV_per_atom": 0.33, "mean_states_per_eV_per_atom_in_ranges_from_the_fermi_level": {"−1.5 to 0 eV": 0.68, "−0.3 to 0 eV": 0.44, "0 to 0.3 eV": 0.3, "0 to 1.5 eV": 0.26}, "shares_at_the_fermi_level_percent": {"Mo 4d": 65, "Hf 5d": 22, "P 3p": 7, "the rest": 6}, "states_at_the_fermi_level_per_eV_per_atom_of_its_element": {"Hf 5d": 0.22, "Mo 4d": 0.65, "P 3p": 0.07}}, "structure": {"cell": {"a": 6.903, "c": 3.405}, "sites": [["Hf", "3f", 0.4027, 0, 0], ["Mo", "3g", 0.7471, 0, 0.5], ["P", "1a", 0, 0, 0], ["P", "2d", "1/3", "2/3", 0.5]], "relaxed_in": "r²SCAN", "starting_structure": "a calculated one from the Materials Project"}, "ground_state": {"method": "r²SCAN", "program": "our DFT code", "energy_above_hull_meV_per_atom": 0, "magnetic_order": "none"}, "notes_on_the_results": {"notes": ["Within 1.5 eV of the Fermi level the density of states, per eV and atom and averaged over about 0.1 eV, is highest (1.26) at −0.75 eV. It stays above half of that from −1.03 to −0.43 eV. Within 1.5 eV of the Fermi level it is lowest (0.084) at +0.50 eV."]}, "run_times": {"this_property": ["Our DFT code, r²SCAN single point with density of states (9 atoms, 360 k-points, 2,299-point k-mesh for the density of states): 64 s on 4 vCPUs (AMD EPYC)."]}}